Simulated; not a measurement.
{"formula": "Ba2Ag2CoO2Se2", "space_group": "I4/mmm", "property": "quasiparticle band gap", "method": {"name": "G₀W₀ from r²SCAN, without phonons or spin–orbit coupling, but for the values that name the coupling", "program": "VASP 6.6.1", "known_error": "In our tests on 16 magnetic insulators of 3d metals, G₀W₀ from r²SCAN missed the measured gap, mostly an optical one, by 0.35 eV on average and by 1.1 at worst, and was usually too narrow."}, "notes": ["Whether the gap is direct is judged in the zone of the magnetic cell, which is twice as large as the crystal's primitive cell and folds its bands.", "VASP gives the quasiparticle levels, in the ground state's magnetic order, and our own scripts extrapolate them in k-points and basis and interpolate them between k-points.", "The remaining notes are on the crystal's structure and ground state.", "r²SCAN can choose the wrong magnetic order, or give one to a crystal that really has none."], "caution": "Some of these results are doubtful; see the notes after them.", "structure": {"cell": {"a": 4.202, "c": 20.323}, "sites": [["Ag", "4d", 0, 0.5, 0.25], ["Ba", "4e", 0, 0, 0.4134], ["Co", "2a", 0, 0, 0], ["O", "4c", 0, 0.5, 0], ["Se", "4e", 0, 0, 0.1616]], "relaxed_in": "r²SCAN", "starting_structure": "a measured one from the Crystallography Open Database"}, "values": {"band_gap_eV": 1.78, "gap_type": "direct, or nearly so", "least_direct_gap_eV": 1.78, "numerical_error_eV": 0.22, "band_gap_with_spin_orbit_eV": 1.77, "band_gap_in_r²SCAN_eV": 1.24, "quasiparticle_weight_at_valence_top": 0.65, "quasiparticle_weight_at_conduction_bottom": 0.77}, "measured": ["Measured: band gap 1.49 eV (optical)."], "ground_state": {"method": "r²SCAN", "program": "our DFT code", "energy_above_hull_meV_per_atom": 62, "band_gap_eV": 1.21, "magnetic_order": "antiferromagnetic"}, "notes_on_the_results": {"notes": ["Other k-points, in another valley or along a flat band, lie so near an edge in energy that whether the gap is direct is too close to tell.", "By their charge within the atoms' spheres, the states at the top are 67% Co d and 21% O p, and those at the bottom 16% Co d and 12% Se s. At the bottom, most of the charge lies between the spheres. At the k-points that were calculated, the lowest empty level with 35% or more of its charge in d orbitals lies 0.63 eV above the bottom. It has 44% in them, with most on Co. In r²SCAN that margin is 0.29 eV. In these runs r²SCAN's own gap is 1.24 eV. The electrons' permittivity ε∞, in the RPA on r²SCAN's orbitals, is 6.6 on the finest mesh, and 7.2 on the one before. The quasiparticles' weights Z are 0.65 at the top and 0.77 at the bottom.", "Convergence: meshes of 4, 8 and 15 k-points, with the screening and the empty bands cut off at 100 eV, put the two edge states 1.59 eV apart. Extrapolating the mesh changes that by +0.03 eV, and extrapolating the basis by +0.16 eV. These steps are numerical, and only their sum is G₀W₀'s gap. The basis's effect was found on a coarse mesh, in the chemical cell with parallel spins, with cutoffs of up to 330 eV, and carried to these states by a fit on their orbitals. The gap's numerical error is about ±0.22 eV, mostly from the basis.", "With spin–orbit coupling and the spins along c, the gap is 1.77 eV and the lowest empty d level lies 0.63 eV above the bottom. The shifts are those of like states in self-consistent r²SCAN+U, at the edges' k-points and others near them in energy. That run has a U of 4 eV, starts from the collinear filling of the d orbitals, and tries no other."]}, "run_times": {"this_property": ["Our DFT code, r²SCAN single point with band energies (18 atoms, 128 k-points, bands at 5 k-points, spin-polarised): 13 s on 16 vCPUs (AMD EPYC)."]}}